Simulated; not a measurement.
{"formula": "CsMoF7", "space_group": "Pa-3", "property": "band gap", "method": {"name": "HSE06, without phonons or spin–orbit coupling, but for the values that name the coupling", "program": "dft", "known_error": "We have no test on such crystals, and in our tests on other compounds of early transition metals HSE06 was usually wider than the measured gap, mostly an edge of absorption, by 0.4 to 1.0 eV."}, "structure": {"cell": {"a": 10.608}, "sites": [["Cs", "4a", 0, 0, 0], ["Cs", "4b", 0.5, 0.5, 0.5], ["Mo", "8c", 0.2227, 0.2227, 0.2227], ["F", "8c", 0.3246, 0.3246, 0.3246], ["F", "24d", 0.068, 0.1363, 0.2544], ["F", "24d", 0.1157, 0.1445, 0.7672]], "relaxed_in": "r²SCAN", "starting_structure": "a calculated one from the Materials Project"}, "values": {"band_gap_eV": 5.36, "gap_type": "direct", "valence_top_at": "Γ", "conduction_bottom_at": "Γ", "least_direct_gap_eV": 5.36, "band_gap_with_spin_orbit_eV": 5.33}, "ground_state": {"method": "r²SCAN", "program": "dft", "energy_above_hull_meV_per_atom": 0, "band_gap_eV": 3.93, "magnetic_order": "none"}, "notes_on_the_results": {"notes": ["The valence bands are as high at R, to within 0.01 eV.", "The gap with spin–orbit coupling is HSE06's, less the 0.03 eV that the coupling takes from the gap in r²SCAN on this structure."]}, "run_times": {"this_property": ["HSE06 single point with band energies (72 atoms, 4 k-points, bands at 2 k-points): 77 s on 32 vCPUs (Intel Xeon).", "r²SCAN+SOC single point with band energies (72 atoms, 3×3×3 k-mesh, with a search for the band edges over many further k-points): 50 s on 16 vCPUs (AMD EPYC).", "Together these used 54 vCPU-minutes.", "Of these, the runs added for a study of the band edges with spin–orbit coupling (methods run: r²SCAN+SOC) used 13 vCPU-minutes.", "A calculation may also rest on runs that weren't added for it."]}}